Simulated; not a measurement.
{"formula": "ZnV0.75Al1.25O4", "space_group": "I4_1/amd", "property": "random alloy", "of": {"alloy": "Zn(V1-xAlx)2O4", "x": 0.625}, "method": {"name": "r²SCAN+U (U = 1 eV on V) on a special quasirandom cell of 56 atoms, at 0 K and without the entropy of mixing; the gap is HSE06's without spin–orbit coupling, from that cell's highest filled level to its lowest empty one", "program": "The DFT code, and icet 4.0 for the arrangement", "known_error": "In our tests on seven magnetic oxides of Ti or V, HSE06's gap was 0.9 to 2.2 eV wider than the measured one."}, "notes": ["The gap is that of one small arrangement, whose outermost levels may lie on a few atoms, so it can differ in a larger cell.", "r²SCAN+U can choose the wrong magnetic order for an end member, or give one to a crystal that really has none.", "The distances are means over each shared site's 6 nearest atoms.", "The formation energy is relative to hcp Zn, fcc Al, V's fitted energy and O₂'s fitted energy."], "values": {"band_gap_eV": 2.83, "mixing_energy_meV_per_atom": 12.9, "interaction_parameter_eV_per_shared_site": 0.193, "formation_energy_eV_per_atom": -2.728, "net_spin_moment_μB_per_atom": null, "mean_sizes_of_spin_moments_in_atomic_spheres_μB": {"V": 1.51}, "density_g_per_cm3": 4.83, "volume_Å3_per_atom": 9.88, "volume_above_vegards_law_percent": 0.2, "mean_nearest_neighbour_distances_Å": {"V–O": 2.02, "Al–O": 1.92}}, "structure": {"origin_choice": 2, "cell": {"a": 5.815, "c": 8.183}, "sites": [["Zn", "4a", 0, 0.75, 0.125], [{"V": 0.375, "Al": 0.625}, "8d", 0, 0, 0.5], ["O", "16h", 0, 0.0258, 0.2626]], "relaxed_in": "r²SCAN+U", "starting_structure": "one between the relaxed ZnV2O4 and ZnAl2O4, both begun in the structure of ZnV2O4, which is a measured one from the Crystallography Open Database"}, "ground_state": {"method": "r²SCAN+U", "program": "dft", "energy_above_hull_meV_per_atom": 13}, "notes_on_the_results": {"notes": ["The cell's spins were started in the antiferromagnetic order that was found for ZnV2O4, with its ions' orbitals filled as in the end members. No other start was tried, so a lower state may exist, and a real alloy's spins may be disordered. The mixing energy is taken from each end member's own lowest state, which for ZnAl2O4 has no moments.", "The cell's net moment of 0.07 μB per atom doesn't count as a value, since it depends on how this one arrangement shares the atoms between the two directions of spin.", "The structure is the supercell's average, in ZnV2O4's symmetry, and the atoms lie up to 0.15 Å from its sites. A learned potential took the relaxation's first steps, and DFT finished it."]}, "run_times": {"this_property": ["r²SCAN+U single point (14 atoms, 4×4×4 k-mesh, spin-polarised): 6 s on 4 vCPUs (AMD EPYC 9R45).", "r²SCAN+U search for the lowest filling of the orbitals, 3 runs (spin-polarised, light settings): from 15 s (28 atoms, 8 k-points) to 2.3 min (14 atoms, 16 k-points) on 4 vCPUs (Intel Xeon), summing to 4.6 min.", "r²SCAN+U single point, 15 runs: from 5 s (14 atoms, 4×4×4 k-mesh, light settings) to 64 s (14 atoms, 4×4×4 k-mesh, spin-polarised) on 4 vCPUs, summing to 6.3 min.", "r²SCAN+U single point (28 atoms, 32 k-points, spin-polarised, light settings): 12 s on 16 vCPUs (AMD EPYC).", "r²SCAN+U relaxation, 3 runs (14 atoms, 5×5×5 k-mesh, spin-polarised): from 17 s (3 steps) to 49 s (10 steps) on 4 vCPUs (Intel Xeon), summing to 1.8 min.", "r²SCAN+U relaxation, 2 runs (spin-polarised, 2 steps): 4 s (14 atoms, 288 k-points) and 4 s (28 atoms, 150 k-points) on one H100 GPU.", "r²SCAN+U relaxation (28 atoms, 36 k-points, spin-polarised, 9 steps): 30 s on 16 vCPUs (Intel Xeon).", "r²SCAN+U single point with band energies, 3 runs (28 atoms, 150 k-points, spin-polarised): from 41 s (bands at 10 k-points) to 87 s (bands at 54 k-points) on 4 vCPUs (AMD EPYC 9R45), summing to 2.9 min.", "The learned potential PET-MAD, first guess at the structure, which DFT may not use (28 atoms): 21 s on 4 vCPUs (AMD EPYC).", "r²SCAN single point, 4 runs: from 7 s (14 atoms, 7×7×7 k-mesh) to 26 s (28 atoms, 36 k-points, spin-polarised) on 4 vCPUs (AMD EPYC), summing to 66 s.", "r²SCAN relaxation, 3 runs (28 atoms, 36 k-points): from 7 s (2 steps) to 11 s (6 steps) on 16 vCPUs (AMD EPYC), summing to 28 s.", "r²SCAN single point with band energies, 2 runs (14 atoms, 7×7×7 k-mesh): 6 s (bands at 2 k-points) and 7 s (bands at 32 k-points) on 4 vCPUs (AMD EPYC).", "The learned potential PET-OMat, relaxations of the shaken end members, with the choice of their supercell (56 atoms): 42 s on 4 vCPUs (AMD EPYC).", "icet and the learned potential PET-OMat, search for a special quasirandom structure, and its relaxation to start DFT from (56 atoms): 44 s on 4 vCPUs (AMD EPYC).", "r²SCAN+U relaxation (56 atoms, 3×3×3 k-mesh, spin-polarised, 7 steps): 4.7 min on 16 vCPUs (AMD EPYC).", "r²SCAN+U single point (56 atoms, 96 k-points, spin-polarised): 4.5 min on 16 vCPUs (AMD EPYC).", "r²SCAN+U single point with band energies, 3 runs (56 atoms, 96 k-points, spin-polarised): from 4.1 min (bands at 15 k-points) to 6.9 min (bands at 97 k-points) on 16 vCPUs (AMD EPYC), summing to 15 min.", "HSE06 single point with band energies (56 atoms, 18 k-points, bands at 1 k-point, spin-polarised): 3.4 min on 32 vCPUs (AMD EPYC).", "Together these used 9.9 vCPU-hours and 8 s of an H100.", "Its runs, timed or not, include those on its pure end members."]}}